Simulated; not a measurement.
{"property": "adsorption energy", "adsorbate": "HexSH", "adsorbate_name": "hexanethiol", "adsorbate_formula": "C6H14S", "surface": "TiN(111), with a full layer of O in the places of the next N, and H on one O in three", "series": ["Adsorption of H2S and the thiols, RSH, on TiN(111), with a full layer of O in the places of the next N, and H on one O in three, changing the group R", "Adsorption of HexSH on the metals, nitrides and oxides that meet in selective deposition, changing the surface", "Adsorption of HexSH on TiN(111), changing how the surface is ended"], "definition": "The energy of the slab with one adsorbate, less those of the relaxed clean slab and the free adsorbate, so that a negative one means binding. It has no zero-point, thermal or spin–orbit term.", "method": "Plane-wave PAW DFT, with a dipole correction and Gaussian smearing of 0.2 eV, extrapolated to none. r²SCAN+rVV10 relaxed the slabs at a cutoff of 570 eV with a shifted 2×2 mesh, and their energies are single points with a shifted 3×3 mesh. rev-vdW-DF2 and vdW-DF2 each relaxed the lowest structure and its references again, with no search of its own (so a looser form may be lower in it) and with the slab scaled to its own lattice, at 510 eV (570 for vdW-DF2). The free adsorbate is in a box, at Γ with 0.01 eV of smearing, relaxed from a conformer that the learned potential OrbMol chose. The DFT code's cutoffs are the middle of a smooth edge, and its single points have its search for lower electronic states. The slab's runs have no spin.", "slab": "The slab was cut from the bulk crystal, with 7 atomic layers, of which 4 are Ti. The lowest 3 are held at the bulk's places. A held layer of O covers its back. Its pattern was then repeated in a wider cell. Its cell has 84 Ti, 63 N, 42 O and 7 H, and one adsorbate on one side, which is 0.62 per nm².", "search": "The learned potential PET-MAD with D3 and another learned potential proposed poses from 240 starts and 48 further moves. DFT took a few steps in 10 trials, and went on to relax 4. The search was for the whole molecule, and didn't look for its reactions, whose products may lie much lower. Starts were put in contact, so a barrier may lie between the gas and a structure here.", "known_errors": "This sort of face wasn't checked against measurements. On others r²SCAN+rVV10 mostly bound small adsorbates too strongly, with mean errors of 23% for atoms, radicals and CO on bare metals, 31% for other molecules there and 41% on bare conducting compounds. Against the RPA on its own structures, on Cu, Ru, Mo and TiN, r²SCAN+rVV10 bound molecules more strongly by 0.42 eV on average (44%, in 38 cases), and atoms and radicals by 0.45 eV (12%, in 17). rev-vdW-DF2 did so by 21% and 13%. In 70 random cases, two searches that were at least as thorough as this one differed by over 0.05 eV in five (by up to 1.2 eV, or about 50%), and in a sixth only one of them found a minimum with the molecule whole. So a lower structure is missed in a few per cent or more. In 25 cases, 1.3 to 2 times the area moved the energy by 0.02 eV on average (1%), and 0.19 at most. On ten metallic faces two more held layers moved CO's and O's energies by 0.06 eV on average (2%), and by 0.13 at most.", "notes": ["The full, ordered layer is an idealised ending.", "Relaxed again without the slab, the molecule ended 0.02 eV below its first form in r²SCAN+rVV10, and the energies count from that lower one, which needn't be the lower in the other functionals."], "adsorption_energy_eV": {"r²SCAN+rVV10": -1.0, "rev-vdW-DF2": -0.91, "vdW-DF2": -0.89}, "agreement": "The 3 functionals agree on the sign. They span 0.11 eV, or 11% of r²SCAN+rVV10's value.", "log10_of_the_desorption_rate_per_s": {"about": "Only an estimate, which takes the binding energy for the barrier. Its prefactor of 1e16 per second is assumed, and could be off by two or three powers of ten. Each 0.1 eV of error in the energy is about another, and r²SCAN+rVV10 mostly binds too strongly, so the true rate is probably higher, and may lie outside the range. A reaction may come first.", "150 °C": {"r²SCAN+rVV10": 4, "range_over_the_functionals": [4, 5]}, "300 °C": {"r²SCAN+rVV10": 7, "range_over_the_functionals": [7, 8]}}, "in_r²SCAN+rVV10": {"geometry": {"about": "A bond here is a distance within 0.4 Å of the sum of two covalent radii, or 0.3 Å with H.", "binding": "No atom of it is within bonding distance of the surface. It accepts 1 hydrogen bond.", "hydrogen_bonds_ang": [{"surface O–H···S": 2.16}], "height_of_its_lowest_S_over_the_outermost_O_ang": 2.88, "largest_move_in_the_slab_but_for_H_ang": {"O": 0.02}, "shortest_distance_to_its_periodic_images_ang": 4.99}, "parts_of_the_energy_eV": {"straining_the_slab": 0.05, "straining_the_adsorbate": 0.02, "between_its_periodic_images_without_the_slab": -0.01, "joining_the_two_in_those_shapes": -1.06}, "rVV10's_term_within_the_whole_eV": -0.54, "bader_charges_e": {"net_on_the_adsorbate's_atoms": 0.07, "at_its_closest_bonds_before_and_after": {"surface H (which had bonds to 1 O)": [0.61, 0.61], "adsorbate S (which had bonds to 1 C and 1 H)": [0.0, 0.01]}}, "dipole_of_the_free_adsorbate_debye": 1.94, "work_function_clean_and_covered_eV": [3.53, 3.33], "other_relaxed_structures": [{"binding": "No atom of it is within bonding distance of the surface. It accepts 1 hydrogen bond.", "energy_from_the_same_zero_eV": -0.95}, {"binding": "No atom of it is within bonding distance of the surface. It donates 1 hydrogen bond and accepts 1 hydrogen bond.", "energy_from_the_same_zero_eV": -0.94}], "structure": {"about": "In Å, from the slab's nearest atom, with z along the outward normal.", "cell_ang": [[13.688, 0.0, 0.0], [-6.844, 11.855, 0.0], [0.0, 0.0, 34.0]], "adsorbate": ["C -2.60 -1.01 2.06", "C -1.13 -0.63 2.18", "C -0.92 0.88 2.07", "C 0.53 1.33 2.17", "C 0.66 2.84 2.03", "C 2.11 3.31 2.07", "S 2.29 5.11 1.86", "H -2.74 -2.10 2.08", "H -3.01 -0.63 1.12", "H -3.18 -0.59 2.88", "H -0.56 -1.17 1.41", "H -0.73 -0.98 3.14", "H -1.35 1.24 1.13", "H -1.50 1.37 2.86", "H 1.15 0.85 1.39", "H 0.96 1.00 3.13", "H 0.10 3.33 2.84", "H 0.20 3.16 1.09", "H 2.61 3.01 3.00", "H 2.66 2.89 1.23", "H 1.39 5.47 2.80"], "nearest_atoms_of_the_slab": ["H 0.00 0.00 0.00", "H 1.18 5.15 0.01", "H -4.86 -1.70 0.02", "O 1.97 2.27 -1.05", "O -0.96 2.83 -1.05", "O -2.91 0.58 -1.06", "O 0.01 0.01 -0.96", "H 4.94 1.68 0.02", "O -1.94 -2.24 -1.06", "O 1.00 5.10 -0.96", "O -4.87 -1.68 -0.94", "O 3.92 4.52 -1.05", "O 4.91 1.70 -0.94", "O 0.99 -2.81 -1.05", "O 2.95 -0.55 -1.05", "Ti 0.36 1.78 -2.08", "Ti -1.69 -0.58 -2.08", "Ti 2.35 3.92 -2.09", "H -3.89 3.39 0.02", "Ti -0.71 4.51 -2.06", "Ti -2.53 2.22 -2.08", "Ti -4.53 0.09 -2.08", "O 2.95 7.35 -1.06", "Ti 3.19 1.12 -2.08"]}}, "as_the_other_functionals_relaxed_it": {"rev-vdW-DF2": {"lattice_longer_by_percent": 0.1, "distance_from_its_H_to_H_ang": 1.93}, "vdW-DF2": {"lattice_longer_by_percent": 2.5, "distance_from_its_H_to_H_ang": 1.92}}, "orbital_levels_from_the_vacuum_eV": {"about": "An empty level within 1.2 eV of the vacuum is left out.", "r²SCAN+rVV10": {"free_adsorbate": {"highest_filled": -5.71}}}, "runs_below": "They are those on the slab with its adsorbate, and any that ran out of memory. The references' had like inputs, and are left out with their warnings. The first steps were stopped after six on purpose, which the DFT code can call a failure.", "run_times": ["run in the DFT code that needed more memory, 4 runs: 40 to 400 s each on 8 vCPUs (AMD EPYC).", "relaxations with a learned potential, and not DFT (217 atoms): 50 s on one shared H100.", "search for poses with the learned potential PET-MAD-S 1.6.0 and D3 (217 atoms): 3,087 s on 16 vCPUs (AMD EPYC).", "r²SCAN+rVV10 first steps from several poses in the DFT code, 3 runs (217 atoms): 1,134 to 2,483 s each on 16 vCPUs (AMD EPYC).", "r²SCAN+rVV10 relaxation, 3 runs (217 atoms): 251 to 1,166 s each on 16 vCPUs (AMD EPYC, Intel Xeon).", "r²SCAN+rVV10 single point, 4 runs (217 atoms): 599 to 731 s each on 32 vCPUs (AMD EPYC, Intel Xeon).", "rev-vdW-DF2 relaxation (217 atoms): 754 s on 16 vCPUs (AMD EPYC).", "rev-vdW-DF2 single point (217 atoms): 156 s on 32 vCPUs (AMD EPYC).", "vdW-DF2 relaxation (217 atoms): 1,360 s on 16 vCPUs (AMD EPYC).", "vdW-DF2 single point (217 atoms): 270 s on 32 vCPUs (AMD EPYC)."]}